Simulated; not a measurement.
{"series": "Wet etching of SiF₃–N(SiH₃)₂, with 2 further water molecules", "what_changes": "the etchant", "about": "These values are gathered from the members' own records, and the series may have further members that aren't given here. A pair of members is compared in the methods that have both. The methods disagree on it if two put it in opposite orders, each by more than any stated margin, and it's otherwise too close to tell if one is within that margin. Signs are counted likewise. A percentage is null where the mean size is within the margin. Agreement between methods doesn't show that they're right.", "quantities": [{"quantity": "the free-energy barrier at 25 °C, in kJ/mol, as the largest rise from the separate reactants, their complex or an intermediate", "methods_and_checks": ["Each cluster is a free molecule, whose name gives the bond that breaks after a dash, or as atoms 1 and 2 of its SMILES, and one step's rate isn't a film's etch rate. The functionals' values are def2-TZVPD single points by PySCF 2.15.1, in SMD water unless another continuum is named, on B3LYP-D4's structures, which a learned potential proposed, and with B3LYP-D4's vibrations. Any CCSD(T) is Psi4 1.11's DLPNO, with MP2's correction to the basis limit and ωB97M-V's solvation. The separate reactants are the cluster alone, and the etchant with its waters, each at 1 mol/L but for water, which is pure. Every method's barrier is along the path whose top is the lowest found by ωB97M-V, though it may start from a minimum beside that path, and every method's highest free energy is on that same path, which needn't be the lowest by the other methods. These calculations missed their check against measurements. ωB97M-V's barriers are 13 kJ/mol (17%) off on average for molecules in water, and order 49 of 53 clearly different pairs rightly, but its differences are about as far off as the measured ones are large. Against films' etch rates it's 27 kJ/mol (30%) off for Si, Ge and their compounds, and 44 (54%) too low for metals' oxides. It orders only 24 of 35 clear pairs of films rightly, and wrongly makes nitride faster than silica in dilute HF, and Ge slower than Si in H₂O₂.", {"for": ["OH⁻", "H₃O⁺ (hydrolysis)"], "about": "Water's own path also runs in such a bath, so a barrier above water's doesn't mean that this etchant slows the step."}], "members": [{"member": "water", "note": "Associative.", "ωB97M-V": 40.9, "PBE0-D3(BJ)": 48.1, "r²SCAN-D4": 36.7, "LC-ωPBE-D3(BJ)": 44.6, "CCSD(T)": 55.3, "ωB97M-V in C-PCM": 46.0}, {"member": "OH⁻", "note": "Associative.", "ωB97M-V": 83.0, "PBE0-D3(BJ)": 70.9, "r²SCAN-D4": 68.1, "LC-ωPBE-D3(BJ)": 75.0, "CCSD(T)": 83.2, "ωB97M-V in C-PCM": 80.9}, {"member": "H₃O⁺ (hydrolysis)", "note": "Associative.", "ωB97M-V": 74.1, "PBE0-D3(BJ)": 71.9, "r²SCAN-D4": 68.7, "LC-ωPBE-D3(BJ)": 70.6, "CCSD(T)": 83.0, "ωB97M-V in C-PCM": 82.4}, {"member": "HF", "note": "Associative.", "ωB97M-V": 32.2, "PBE0-D3(BJ)": 36.2, "r²SCAN-D4": 26.1, "LC-ωPBE-D3(BJ)": 35.1, "ωB97M-V in C-PCM": 42.7}, {"member": "F⁻", "note": "Associative.", "ωB97M-V": 59.1, "PBE0-D3(BJ)": 51.3, "r²SCAN-D4": 39.7, "LC-ωPBE-D3(BJ)": 50.3, "CCSD(T)": 72.2, "ωB97M-V in C-PCM": 56.8}, {"member": "HF₂⁻", "note": "Associative.", "ωB97M-V": 37.3, "PBE0-D3(BJ)": 44.5, "LC-ωPBE-D3(BJ)": 38.4, "CCSD(T)": 51.3, "ωB97M-V in C-PCM": 53.8}, {"member": "H₃PO₄", "note": "Associative.", "ωB97M-V": 41.4, "ωB97M-V in C-PCM": 42.7}]}, {"quantity": "the path's highest free energy above the separate reactants at 25 °C, in kJ/mol", "methods_and_checks": ["Each cluster is a free molecule, whose name gives the bond that breaks after a dash, or as atoms 1 and 2 of its SMILES, and one step's rate isn't a film's etch rate. The functionals' values are def2-TZVPD single points by PySCF 2.15.1, in SMD water unless another continuum is named, on B3LYP-D4's structures, which a learned potential proposed, and with B3LYP-D4's vibrations. Any CCSD(T) is Psi4 1.11's DLPNO, with MP2's correction to the basis limit and ωB97M-V's solvation. The separate reactants are the cluster alone, and the etchant with its waters, each at 1 mol/L but for water, which is pure. Every method's barrier is along the path whose top is the lowest found by ωB97M-V, though it may start from a minimum beside that path, and every method's highest free energy is on that same path, which needn't be the lowest by the other methods. These calculations missed their check against measurements. ωB97M-V's barriers are 13 kJ/mol (17%) off on average for molecules in water, and order 49 of 53 clearly different pairs rightly, but its differences are about as far off as the measured ones are large. Against films' etch rates it's 27 kJ/mol (30%) off for Si, Ge and their compounds, and 44 (54%) too low for metals' oxides. It orders only 24 of 35 clear pairs of films rightly, and wrongly makes nitride faster than silica in dilute HF, and Ge slower than Si in H₂O₂.", {"for": ["OH⁻", "H₃O⁺ (hydrolysis)"], "about": "Water's own path also runs in such a bath, so a barrier above water's doesn't mean that this etchant slows the step."}], "members": [{"member": "water", "ωB97M-V": 40.9, "PBE0-D3(BJ)": 48.1, "r²SCAN-D4": 36.7, "LC-ωPBE-D3(BJ)": 44.6, "CCSD(T)": 55.3, "ωB97M-V in C-PCM": 46.0}, {"member": "OH⁻", "ωB97M-V": 34.4, "PBE0-D3(BJ)": 36.9, "r²SCAN-D4": 32.8, "LC-ωPBE-D3(BJ)": 37.3, "CCSD(T)": 37.5, "ωB97M-V in C-PCM": 42.3}, {"member": "H₃O⁺ (hydrolysis)", "ωB97M-V": 74.1, "PBE0-D3(BJ)": 71.9, "r²SCAN-D4": 68.7, "LC-ωPBE-D3(BJ)": 70.6, "CCSD(T)": 83.0, "ωB97M-V in C-PCM": 82.4}, {"member": "HF", "ωB97M-V": 32.2, "PBE0-D3(BJ)": 36.2, "r²SCAN-D4": 26.1, "LC-ωPBE-D3(BJ)": 35.1, "ωB97M-V in C-PCM": 42.7}, {"member": "F⁻", "ωB97M-V": 30.7, "PBE0-D3(BJ)": 34.3, "r²SCAN-D4": 28.0, "LC-ωPBE-D3(BJ)": 33.9, "CCSD(T)": 34.7, "ωB97M-V in C-PCM": 36.8}, {"member": "HF₂⁻", "ωB97M-V": 29.9, "PBE0-D3(BJ)": 39.2, "r²SCAN-D4": 27.3, "LC-ωPBE-D3(BJ)": 38.1, "CCSD(T)": 42.9, "ωB97M-V in C-PCM": 38.6}, {"member": "H₃PO₄", "ωB97M-V": 41.4, "ωB97M-V in C-PCM": 42.7}]}, {"quantity": "the free energy of the whole reaction with the neutral reagent, between separate molecules with no explicit water at 25 °C, in kJ/mol", "methods_and_checks": ["Each cluster is a free molecule, whose name gives the bond that breaks after a dash, or as atoms 1 and 2 of its SMILES, and one step's rate isn't a film's etch rate. The functionals' values are def2-TZVPD single points by PySCF 2.15.1, in SMD water unless another continuum is named, on B3LYP-D4's structures, which a learned potential proposed, and with B3LYP-D4's vibrations. Any CCSD(T) is Psi4 1.11's DLPNO, with MP2's correction to the basis limit and ωB97M-V's solvation. The separate reactants are the cluster alone, and the etchant with its waters, each at 1 mol/L but for water, which is pure.", "Against eight measured equilibria, ωB97M-V's net reactions are 28 kJ/mol (109%) too favourable for the four in which HF replaces a borate's OH, and 6 (47%) off on average for the rest.", {"for": ["HF"], "about": "Against the NBS tables (Wagman et al., J. Phys. Chem. Ref. Data 11, Suppl. 2, 1982), ωB97M-V in SMD hydrates a lone HF 14 kJ/mol (43%) too weakly, and a water 4 kJ/mol (16%) too strongly, which by itself makes the side with HF too high."}], "members": [{"member": "water", "ωB97M-V": -38.2, "PBE0-D3(BJ)": -36.5, "r²SCAN-D4": -42.2, "LC-ωPBE-D3(BJ)": -33.6, "CCSD(T)": -39.1, "ωB97M-V in C-PCM": -42.2}, {"member": "HF", "ωB97M-V": -50.0, "PBE0-D3(BJ)": -47.3, "r²SCAN-D4": -57.0, "LC-ωPBE-D3(BJ)": -43.2, "CCSD(T)": -53.4, "ωB97M-V in C-PCM": -51.4}, {"member": "H₃PO₄", "ωB97M-V": -13.8, "PBE0-D3(BJ)": -12.5, "r²SCAN-D4": -17.3, "LC-ωPBE-D3(BJ)": -10.6, "CCSD(T)": -16.5, "ωB97M-V in C-PCM": -17.0}], "agreement": {"margin": 4.0, "all methods": {"on_each_member's_sign": {"agree": 3, "disagree": 0}, "on_each_pair's_order": {"agree": 3, "disagree": 0}}, "PBE0-D3(BJ) against ωB97M-V": {"on_each_member's_sign": {"agree": 3, "disagree": 0}, "on_each_pair's_order": {"agree": 3, "disagree": 0}, "mean_difference": 1.9, "mean_absolute_difference_as_percent_of_the_mean_size": 5.6, "mean_absolute_difference_in_changes_between_members_as_percent_of_their_mean_size": 3.9}, "r²SCAN-D4 against ωB97M-V": {"on_each_member's_sign": {"agree": 3, "disagree": 0}, "on_each_pair's_order": {"agree": 3, "disagree": 0}, "mean_difference": -4.83, "mean_absolute_difference_as_percent_of_the_mean_size": 14.2, "mean_absolute_difference_in_changes_between_members_as_percent_of_their_mean_size": 9.7}, "LC-ωPBE-D3(BJ) against ωB97M-V": {"on_each_member's_sign": {"agree": 3, "disagree": 0}, "on_each_pair's_order": {"agree": 3, "disagree": 0}, "mean_difference": 4.87, "mean_absolute_difference_as_percent_of_the_mean_size": 14.3, "mean_absolute_difference_in_changes_between_members_as_percent_of_their_mean_size": 9.9}, "CCSD(T) against ωB97M-V": {"on_each_member's_sign": {"agree": 3, "disagree": 0}, "on_each_pair's_order": {"agree": 3, "disagree": 0}, "mean_difference": -2.33, "mean_absolute_difference_as_percent_of_the_mean_size": 6.9, "mean_absolute_difference_in_changes_between_members_as_percent_of_their_mean_size": 6.9}, "ωB97M-V in C-PCM against ωB97M-V": {"on_each_member's_sign": {"agree": 3, "disagree": 0}, "on_each_pair's_order": {"agree": 3, "disagree": 0}, "mean_difference": -2.87, "mean_absolute_difference_as_percent_of_the_mean_size": 8.4, "mean_absolute_difference_in_changes_between_members_as_percent_of_their_mean_size": 7.2}}}]}